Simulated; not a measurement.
{"formula": "C30H36S4", "space_group": "P-1", "property": "relaxed structure and formation energy", "method": {"name": "r²SCAN+rVV10", "program": "dft", "known_error": "On molecular and organic crystals with hydrogen in our tests, none with a Hubbard U, it put 14 formation energies 0.1 eV per atom below their measured enthalpies, and made volumes 5% too small, on average. Its competing phases and elements may have used any of our builds. Put on one zero, their energies agreed within 0.13 meV per atom in nine of ten, but about one magnetic run in fifty ended in another state."}, "notes": ["The hull is built from a list of measured and predicted phases of these elements, in the same method. Most of those were relaxed by a learned potential and then loosely by DFT, which in a few left the potential's cell as it was.", "The formation energy leaves out zero-point energy, which matters with so much hydrogen.", "The cohesive energy is relative to free atoms, and not to free molecules.", "An organic compound can lie far above the hull and still keep, since its bonds change only over high barriers.", "The groups are judged by their atoms' distances, and leave out bonds to metals.", "A label such as C1 counts that element's sites, in the structure's order.", "The formation energy is relative to graphite, H₂ molecules and orthorhombic S₈.", "Our list of phases has no other structure of this formula, so none was compared."], "caution": "Some of these results are doubtful; see the notes after them.", "structure": {"cell": {"a": 8.942, "b": 8.96, "c": 9.298, "alpha": 81.76, "beta": 72.51, "gamma": 64.97}, "sites": [["C", "2i", 0.0045, 0.0223, 0.261], ["C", "2i", 0.0186, 0.1258, 0.7663], ["C", "2i", 0.0331, 0.7083, 0.7151], ["C", "2i", 0.0937, 0.8135, 0.7561], ["C", "2i", 0.1133, 0.21, 0.334], ["C", "2i", 0.1594, 0.0859, 0.8434], ["C", "2i", 0.176, 0.4549, 0.3421], ["C", "2i", 0.1906, 0.2365, 0.8587], ["C", "2i", 0.2116, 0.2842, 0.3726], ["C", "2i", 0.2857, 0.5038, 0.3767], ["C", "2i", 0.3389, 0.1916, 0.9274], ["C", "2i", 0.3522, 0.2056, 0.4335], ["C", "2i", 0.3849, 0.3343, 0.938], ["C", "2i", 0.4234, 0.0384, 0.4835], ["C", "2i", 0.4678, 0.7213, 0.9894], ["H", "2i", 0.0476, 0.1889, 0.6579], ["H", "2i", 0.0951, 0.5754, 0.7219], ["H", "2i", 0.1027, 0.7858, 0.1658], ["H", "2i", 0.074, 0.3289, 0.9281], ["H", "2i", 0.0733, 0.537, 0.294], ["H", "2i", 0.1267, 0.0311, 0.9551], ["H", "2i", 0.2063, 0.7695, 0.7977], ["H", "2i", 0.2191, 0.2931, 0.7467], ["H", "2i", 0.2789, -0.0067, 0.7789], ["H", "2i", 0.2864, 0.6252, 0.3649], ["H", "2i", 0.2722, 0.4337, 1.0034], ["H", "2i", 0.3089, 0.1377, 0.0403], ["H", "2i", 0.3442, 0.9697, 0.4994], ["H", "2i", 0.3584, 0.8258, 0.0497], ["H", "2i", 0.4192, 0.3862, 0.8246], ["H", "2i", 0.4523, 0.0942, 0.8604], ["H", "2i", 0.4251, 0.624, 0.9885], ["H", "2i", 0.4945, 0.2376, 0.1271], ["S", "2i", 0.173, 0.999, 0.328], ["S", "2i", 0.4362, 0.3444, 0.4483]], "relaxed_in": "r²SCAN+rVV10", "before_relaxation": {"source": "a measured one from the Crystallography Open Database", "space_group": "P-1", "cell": {"a": 9.029, "b": 9.059, "c": 9.496, "alpha": 81.78, "beta": 73.65, "gamma": 66.34}, "sites": [["C", "2i", 0.0057, 0.0209, 0.2629], ["C", "2i", 0.0187, 0.126, 0.7651], ["C", "2i", 0.0277, 0.7168, 0.7085], ["C", "2i", 0.0902, 0.8201, 0.7495], ["C", "2i", 0.1179, 0.2043, 0.3356], ["C", "2i", 0.1579, 0.0885, 0.8412], ["C", "2i", 0.183, 0.4467, 0.3483], ["C", "2i", 0.1886, 0.2373, 0.8593], ["C", "2i", 0.2171, 0.2782, 0.3752], ["C", "2i", 0.2888, 0.4953, 0.3849], ["C", "2i", 0.3358, 0.1946, 0.9264], ["C", "2i", 0.3536, 0.2025, 0.4355], ["C", "2i", 0.3809, 0.3351, 0.9405], ["C", "2i", 0.426, 0.0359, 0.4835], ["C", "2i", 0.4732, 0.7179, 0.9889], ["H", "2i", 0.0435, 0.1822, 0.6721], ["H", "2i", 0.0806, 0.6051, 0.7112], ["H", "2i", 0.0848, 0.802, 0.1748], ["H", "2i", 0.0893, 0.3119, 0.9217], ["H", "2i", 0.0952, 0.5163, 0.3088], ["H", "2i", 0.1295, 0.0393, 0.9373], ["H", "2i", 0.1875, 0.7828, 0.7818], ["H", "2i", 0.2101, 0.2908, 0.7641], ["H", "2i", 0.26, 0.011, 0.7847], ["H", "2i", 0.2825, 0.6012, 0.3738], ["H", "2i", 0.2849, 0.4165, 0.9995], ["H", "2i", 0.3108, 0.1456, 0.0232], ["H", "2i", 0.3638, 0.9729, 0.4923], ["H", "2i", 0.3791, 0.8011, 0.0453], ["H", "2i", 0.4097, 0.3831, 0.8439], ["H", "2i", 0.4325, 0.1145, 0.8667], ["H", "2i", 0.4442, 0.6275, 0.9862], ["H", "2i", 0.4958, 0.2414, 0.1093], ["S", "2i", 0.1754, 0.9979, 0.3258], ["S", "2i", 0.4371, 0.3393, 0.4548]]}}, "values": {"formation_energy_eV_per_atom": -0.052, "energy_above_hull_meV_per_atom": 114, "cohesive_energy_eV_per_atom": 4.73, "band_gap_eV": 1.66, "gap_is_direct": false, "least_direct_gap_eV": 1.7, "density_g_per_cm3": 1.35, "volume_Å3_per_atom": 9.2, "magnetic_order": "none", "covalent_groups_of_non_metals_per_formula_unit": {"C30H36S4": 1}, "dimensions_of_bonding": 0, "is_polar": false, "nearest_neighbours_Å": {"C–H": 1.08, "C–C": 1.36, "C–S": 1.71}, "neighbours": {"C1, C5 and C12": "2 C at 1.37 to 1.49 Å (127 to 130° apart) and 1 S at 1.72 to 1.74 Å", "C2, C6, C8, C11 and C13": "2 H at 1.09 to 1.10 Å (106 to 107° apart) and 2 C at 1.49 to 1.52 Å (C–C–C 111 to 115°)", "C3, C4, C7 and C14": "1 H at 1.08 to 1.09 Å and 2 C at 1.36 to 1.43 Å (C–C–C 113 to 126°)", "C9": "3 C (1 at 1.40, 1 at 1.43 and 1 at 1.45 Å)", "C10": "1 H at 1.08 Å, 1 C at 1.36 Å and 1 S at 1.71 Å (C–C–S 112°)", "C15": "3 H at 1.09 Å and 1 C at 1.52 Å", "H1, H2, H3, H4, H5, H6, H7, H8, H9, H10, H11, H12, H13, H14, H15, H16, H17 and H18": "1 C at 1.08 to 1.10 Å", "S1 and S2": "2 C at 1.71 to 1.74 Å (92 to 93° apart)"}, "lowest_mixture_of_other_formulas": [{"formula": "CH4", "space_group": "I-43m", "share_of_atoms": 0.643, "formation_energy_eV_per_atom": -0.258, "structure_is_from": "the Materials Project"}, {"formula": "C", "share_of_atoms": 0.3}, {"formula": "S", "share_of_atoms": 0.057}], "energy_above_that_mixture_meV_per_atom": 114}, "measured": ["Measured at an unlisted temperature: a = 9.029 Å, b = 9.059 Å, c = 9.496 Å, α = 81.78°, β = 73.65° and γ = 66.34° (Dong et al., Polym. Chem., 2017; COD 1544592). The relaxed volume is 5.7% smaller. In the measured cell, the relaxed fractional coordinates put every atom but H within 0.11 Å of its measured place, and every H within 0.27 Å. A measured place of H is often rough, above all where it was found with X-rays, which hardly see H and put it too near the atom that it is bonded to.", "Measured: volume 9.75 Å³/atom (293 K, diffraction)."], "notes_on_the_results": {"notes": ["DFT reaches this structure both by itself and after a learned potential has taken the relaxation's first steps. No distortion of lower symmetry was looked for, except any that an order of spins or orbitals brings, so the crystal may be unstable against one.", "Its volume ends 6% smaller than in the measured structure from which it began. The calculation leaves out thermal and zero-point expansion.", "The strongest bonds, judged by their lengths, form separate C₃₀H₃₆S₄ groups, and the shortest contact between those is H–H at 2.07 Å. Between atoms other than H it is C–C at 3.43 Å.", "No moments survive from a start with parallel spins.", "The band gap is indirect, from the zone-boundary point k = (0.5, 0.5, 0.5) to a point near k = (0.33, 0.13, −0.08). The least direct gap lies at the zone-boundary point k = (0.5, 0.5, 0.5). Here k is in the reciprocal axes of the conventional cell.", "In our tests on crystals of molecules, so narrow a gap in r²SCAN+rVV10 was typically 25 to 40% narrower than HSE06's, which may itself be too narrow."]}, "run_times": {"relaxation_and_ground_state": ["The learned potential PET-MAD, first guess at the structure, which DFT may not use (70 atoms): 76 s on 4 vCPUs (AMD EPYC).", "r²SCAN+rVV10 single point, 2 runs (70 atoms, 18 k-points, spin-polarised): 11 to 19 s each on 16 vCPUs (AMD EPYC).", "r²SCAN+rVV10 relaxation, 4 runs (70 atoms): from 10 s (3×3×3 k-mesh, 2 steps) to 1.7 min (18 k-points, 13 steps) on 16 vCPUs, summing to 2.6 min.", "r²SCAN+rVV10 single point with band energies, 3 runs (70 atoms, 3×3×3 k-mesh): from 16 s (bands at 45 k-points) to 38 s (bands at 61 k-points) on 16 vCPUs, summing to 90 s.", "Together these used 79 vCPU-minutes."]}}